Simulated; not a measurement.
{"material": "amorphous WO₃", "defect": "interstitial Ag", "method": "These results are calculated by density functional theory, in the hybrid HSE06 unless a key names another functional. The film is modelled by 6 periodic cells, with no surface, which were chosen from 7 for a low energy and a wide gap. First the learned potential PET-MAD-S 1.6 quenched them from the melt at about 70 K/ps, with springs to keep hot anions from pairing. r²SCAN then aged each by keeping whichever of over 100 local disturbances lowered it, and r²SCAN+rVV10 relaxed it to zero stress. Plain r²SCAN then relaxed its atoms once more. Each site is a random hollow of a cell. The film only relaxes about the defect, and isn't melted or annealed with it, so an impurity that was there during growth may be bonded otherwise. The search can move the defect by a bond or more, and to another place at each charge. Our plane-wave PAW DFT code relaxed each charge at fixed volume and spin, first in r²SCAN (500 eV) from distorted starts and from the neighbouring charges' structures, and then in HSE06 (450 eV) from the best of those, at Γ. Spin–orbit coupling and zero-point motion are left out. Charged cells have Kumagai and Oba's correction, and vertical levels that of Gake et al., both in our own code, with the film's dielectric constants from perturbation theory in r²SCAN, at Γ in one to three of its cells.", "known_error": "In our tests, mostly on vacancies, H and main-group guests in oxides and nitrides, a site's thermodynamic level in HSE06 moved by 0.05 eV in VASP at the same structures (root mean square), by 0.2 in a cell four times as large, and by 0.2 with 60% more starts, which moved a mean of six sites by 0.1. Most hardly moved, and a few by 1 eV or more. Those starts moved HSE06's vertical levels by 0.4 eV, and formation energies in both HSE06 and r²SCAN by 0.2, apart from two sites in Si₃N₄. Where we compared them, HSE06's gaps of such cells lay from about 1.5 eV under measured ones (SiO₂ and AlN) to about 1 over (Nb₂O₅), so whether a level near an edge is in a real film's gap isn't settled.", "check_against_measurements": "In HSE06, eleven vertical levels in amorphous oxides were 0.9 eV from measured absorption, photoemission and detrapping energies (root mean square), which misses our bar of 0.6, though an absorption also has the attraction that these leave out. The error in a change was 1.2 eV, against 2.1 for predicting none. HSE06's thermodynamic levels in two silicate glasses failed against redox potentials in melts: under 80% of pairs were in order, and changes were worse than predicting none. A melt compensates each charge and these cells don't, and the errors follow the defect's charge, by about 1 eV for each unit.", "definitions": "A level is the Fermi level at which two relaxed charges are equal in energy, whatever barrier lies between them. A vertical level keeps the atoms of its first charge, and has no attraction between electron and hole. Each method's edges are its own highest filled and lowest empty levels of the same cell with nothing added. They can be tail states, and they and the film's own traps can lie on the miscoordinated atoms that a fast quench leaves. U is the level at which a charge gains an electron less that at which it loses one. It is given only at sites where every carrier is on or beside the defect, and the spin on the Ag changes in both steps with no bond between anions made or broken, so its mean needn't be the difference of the mean levels. A carrier counts as spread if under about half of it lies in a sphere of 15 atoms' volume. So small a cell can't hold a shallow, hydrogen-like state. A state with no unpaired electron is spin-restricted. Each method has its own state of each charge, which is the lowest that it found, except that one with a spread carrier has to be 0.7 eV lower to count, and one with a carrier trapped elsewhere 0.5 eV. Charges that weren't tried can be lower, as the film itself can trap further carriers. A bond is any contact within 0.45 Å of the covalent radii's sum that no third atom bridges at over 80°. Formation energies have the Fermi level at the method's own valence edge, and exchange atoms with fcc Ag. They leave out what the glass itself gained, where undoing the defect shows a gain. If the Ag held all the change, its formal valence would be the charge. An atom's spin or share is that in its Voronoi cell.", "charges_tried": ["+3", "+2", "+1", "0", "−1"], "site": "6 of 6", "place_angstrom": [6.39, 0.52, 10.29], "the_host_cells_atoms_by_number_of_bonds_in_r2scan": {"O": {"1": 21, "2": 57, "3": 3}, "W": {"4": 4, "5": 10, "6": 13}}, "structure_before_relaxing_made_from_the_r2scan_host": {"lattice_angstrom": [[12.818, -0.626, 0.386], [-0.634, 13.418, -0.146], [0.397, -0.143, 13.068]], "positions_angstrom": {"O1": [1.51, 5.16, 4.54], "O2": [4.55, 10.48, 3.05], "O3": [9.74, 9.79, 2.03], "O4": [10.99, 12.22, 1.37], "O5": [0.11, 6.34, 6.6], "O6": [12.67, 10.28, 1.4], "O7": [3.08, 13.55, 7.87], "O8": [0.74, 8.16, 2.77], "O9": [7.07, 10.0, 2.17], "O10": [9.64, 12.09, 12.38], "O11": [1.46, 9.26, 10.87], "O12": [0.06, 8.62, 5.39], "O13": [5.07, 10.85, 0.42], "O14": [7.03, 4.53, 1.47], "O15": [9.37, 3.43, 2.21], "O16": [4.3, 1.3, 5.7], "O17": [1.73, 8.74, 7.62], "O18": [1.25, 0.39, 7.02], "O19": [3.68, 3.66, 4.48], "O20": [5.0, 13.12, 2.47], "O21": [11.99, 0.79, 12.95], "O22": [4.02, 8.7, 11.58], "O23": [7.78, 6.25, 3.57], "O24": [12.68, 12.21, 3.57], "O25": [4.4, 11.35, 11.08], "O26": [12.05, 1.22, 8.35], "O27": [1.98, 10.83, 3.9], "O28": [2.11, 11.34, 6.67], "O29": [3.83, 9.26, 5.94], "O30": [6.47, 2.17, 0.2], "O31": [-1.19, 9.17, 7.66], "O32": [0.16, 3.59, 6.24], "O33": [1.64, 0.34, 9.79], "O34": [12.13, 8.07, 13.01], "O35": [10.97, 7.43, 2.47], "O36": [5.68, 8.25, 3.86], "O37": [4.65, 11.35, 7.49], "O38": [1.65, 1.95, 4.9], "O39": [4.26, 2.11, 2.54], "O40": [10.07, 9.41, 12.48], "O41": [11.84, 9.55, 3.78], "O42": [2.25, 11.33, 9.26], "O43": [6.48, 0.33, 7.08], "O44": [8.61, 3.79, -0.59], "O45": [3.12, 0.14, 3.64], "O46": [8.27, 9.63, 4.52], "O47": [7.62, 7.46, 6.26], "O48": [11.5, 10.67, 6.2], "O49": [10.76, 1.0, 2.56], "O50": [3.85, 9.32, 8.99], "O51": [3.88, 8.53, 1.45], "O52": [2.83, 11.77, 1.5], "O53": [11.77, -0.79, 10.61], "O54": [11.85, 0.47, 5.69], "O55": [2.2, 6.17, 1.03], "O56": [5.01, 5.5, 3.34], "O57": [4.21, 12.28, 4.95], "O58": [10.28, 10.19, 9.89], "O59": [10.66, 4.45, 6.4], "O60": [8.38, 12.39, 1.83], "O61": [3.65, 6.07, 6.01], "O62": [10.01, 11.61, 3.8], "O63": [8.9, 14.14, 9.65], "O64": [2.97, 7.12, 3.47], "O65": [6.19, 7.43, 1.42], "O66": [2.41, 10.97, 12.31], "O67": [12.0, 5.85, 4.47], "O68": [-0.27, 11.7, 8.21], "O69": [11.75, 3.27, 4.19], "O70": [9.22, 2.01, 4.72], "O71": [12.84, 6.61, 9.52], "O72": [7.07, 1.95, 2.59], "O73": [10.3, 7.69, 5.16], "O74": [7.84, -1.38, 4.37], "O75": [8.83, 7.29, 0.8], "O76": [4.69, 13.44, 13.09], "O77": [9.98, 12.03, 7.99], "O78": [1.44, 8.76, 0.42], "O79": [9.42, 1.2, 13.67], "O80": [9.31, 9.51, 7.31], "O81": [12.42, 10.51, 11.88], "W82": [10.42, 0.08, 0.76], "W83": [8.84, 8.55, 5.81], "W84": [10.17, 8.3, 1.12], "W85": [11.03, 10.37, 7.79], "W86": [3.24, 5.53, 4.47], "W87": [8.04, 2.96, 0.77], "W88": [10.68, 10.76, 11.52], "W89": [5.53, 9.05, 2.37], "W90": [1.42, 12.69, 8.39], "W91": [2.29, 7.68, 1.8], "W92": [10.35, 13.43, 9.11], "W93": [3.25, 9.88, 10.64], "W94": [4.38, 12.97, 6.67], "W95": [8.23, 11.22, 3.16], "W96": [5.67, 1.24, 1.8], "W97": [0.79, 9.82, 12.6], "W98": [4.19, 11.71, 12.94], "W99": [12.21, 4.47, 5.7], "W100": [10.27, 2.46, 3.47], "W101": [3.35, 1.84, 4.35], "W102": [12.07, 7.75, 4.24], "W103": [3.25, 11.8, 3.35], "W104": [0.23, 1.73, 6.3], "W105": [11.56, 11.19, 2.84], "W106": [6.52, 5.95, 2.47], "W107": [3.18, 10.04, 7.29], "W108": [0.15, 7.91, 7.59], "Ag109": [6.39, 0.52, 10.29]}}, "gap_in_hse06_ev": 3.77, "gap_in_r2scan_ev": 2.73, "levels": [{"charges": "+3/+2", "above_valence_edge_in_hse06_ev": 1.03, "below_conduction_edge_in_hse06_ev": 2.73, "above_valence_edge_in_r2scan_ev": -0.13, "notes_on_hse06": ["Here a carrier lies mainly on the film's atoms beyond the defect's first neighbours at charge +3, in a trap that the film has anyway or that the defect made."]}, {"charges": "+2/+1", "above_valence_edge_in_hse06_ev": 1.3, "below_conduction_edge_in_hse06_ev": 2.47, "above_valence_edge_in_r2scan_ev": 0.74}, {"charges": "+1/0", "above_valence_edge_in_hse06_ev": 3.37, "below_conduction_edge_in_hse06_ev": 0.4, "above_valence_edge_in_r2scan_ev": 2.64, "notes_on_hse06": ["Here a carrier lies mainly on the film's atoms beyond the defect's first neighbours at charge 0, in a trap that the film has anyway or that the defect made."]}, {"charges": "0/−1", "above_valence_edge_in_hse06_ev": 3.46, "below_conduction_edge_in_hse06_ev": 0.31, "above_valence_edge_in_r2scan_ev": 2.68, "notes_on_hse06": ["Here a carrier lies mainly on the film's atoms beyond the defect's first neighbours at charge 0 and −1, in a trap that the film has anyway or that the defect made."]}], "vertical_levels": [{"from_charge": "+2", "to_charge": "+1", "above_valence_edge_in_hse06_ev": 2.38, "below_conduction_edge_in_hse06_ev": 1.39}, {"from_charge": "+1", "to_charge": "+2", "above_valence_edge_in_hse06_ev": 0.08, "below_conduction_edge_in_hse06_ev": 3.68}], "states_in_hse06": [{"charge": "+3", "unpaired_electrons": 2, "carriers": "some trapped elsewhere in the film", "lowest_of_the_charges_tried_at_fermi_levels": "below 1.03 eV", "formation_energy_in_r2scan_ev": -3.03, "correction_included_in_hse06_ev": 0.7, "bonds_of_the_added_Ag": "O at 2.06, O at 2.08, O at 2.10, O at 2.17 Å", "atoms_with_most_spin": [{"atom": "O1", "spin": 0.88, "from_the_added_atom_angstrom": 7.7, "bonds": "W at 1.93 Å"}, {"atom": "Ag109", "spin": 0.6}, {"atom": "O64", "spin": 0.13, "from_the_added_atom_angstrom": 8.5, "bonds": "W at 1.89, W at 1.90 Å"}], "other_minima": [{"uncorrected_energy_over_this_in_hse06_ev": 0.6, "unpaired_electrons": 2, "carriers": "on or beside the defect"}, {"uncorrected_energy_over_this_in_hse06_ev": 0.62, "unpaired_electrons": 0, "carriers": "on or beside the defect"}], "unpaired_electrons_tried_in_either_method": [0, 2], "starts": {"HSE06": 3, "r²SCAN": 27}, "largest_force_ev_per_angstrom": 0.047, "relaxed_positions_of_atoms_that_moved_over_0.15_angstrom": {"O1": [2.16, 5.23, 4.53], "O2": [4.37, 10.56, 3.02], "O3": [9.66, 9.57, 1.94], "O5": [-0.33, 6.37, 6.78], "O8": [0.72, 7.99, 2.89], "O9": [6.96, 10.3, 2.3], "O10": [9.88, 11.98, 12.24], "O13": [4.91, 10.8, 0.47], "O14": [7.38, 4.53, 1.37], "O15": [9.55, 3.3, 2.17], "O16": [4.67, 1.35, 5.67], "O17": [1.57, 8.62, 7.75], "O18": [1.29, 0.52, 7.12], "O19": [4.16, 3.75, 4.43], "O21": [12.22, 0.65, 12.74], "O23": [7.97, 6.34, 3.51], "O26": [12.04, 1.42, 8.18], "O27": [1.84, 10.98, 3.84], "O28": [1.99, 11.23, 6.76], "O29": [3.59, 9.1, 5.97], "O30": [6.63, 2.13, 0.13], "O31": [-1.25, 9.37, 7.66], "O32": [0.22, 3.76, 6.13], "O34": [12.08, 7.95, 13.19], "O35": [10.9, 7.31, 2.55], "O36": [5.63, 8.46, 3.87], "O37": [4.56, 11.15, 7.47], "O38": [2.04, 2.21, 5.17], "O39": [4.46, 2.13, 2.55], "O40": [9.85, 8.98, 12.42], "O43": [6.64, -0.02, 7.02], "O44": [8.78, 3.64, -0.72], "O45": [3.2, 0.3, 3.72], "O46": [8.21, 9.85, 4.55], "O47": [7.63, 7.7, 6.3], "O48": [11.53, 10.89, 6.28], "O49": [11.16, 1.06, 2.33], "O52": [2.74, 11.98, 1.47], "O53": [10.07, 0.89, 10.21], "O54": [12.22, 0.55, 5.56], "O55": [2.24, 6.08, 1.2], "O56": [5.4, 5.7, 2.93], "O59": [10.38, 4.2, 6.4], "O60": [8.56, 12.39, 1.76], "O61": [4.65, 6.14, 5.74], "O62": [10.08, 11.51, 3.68], "O63": [8.51, 14.69, 7.45], "O64": [3.1, 7.1, 3.58], "O65": [6.34, 7.75, 1.42], "O67": [11.86, 5.85, 4.62], "O68": [-0.31, 11.86, 8.34], "O70": [9.46, 1.66, 4.55], "O71": [12.48, 6.78, 9.67], "O72": [7.25, 1.83, 2.48], "O73": [10.26, 7.88, 5.18], "O74": [8.06, -0.97, 4.36], "O75": [8.7, 6.93, 1.02], "O77": [10.02, 12.25, 8.12], "O78": [1.41, 8.62, 0.5], "O79": [9.66, 1.14, 13.58], "O80": [9.3, 9.76, 7.3], "O81": [12.26, 10.24, 11.93], "W82": [10.65, 0.05, 0.6], "W83": [8.82, 8.78, 5.83], "W84": [10.06, 8.05, 1.19], "W85": [11.0, 10.61, 7.85], "W86": [4.03, 5.62, 4.28], "W87": [8.2, 2.89, 0.65], "W88": [10.53, 10.37, 11.61], "W91": [2.28, 7.58, 1.93], "W92": [9.8, 14.04, 8.45], "W94": [4.41, 12.75, 6.69], "W95": [8.26, 11.37, 3.15], "W97": [0.79, 9.63, 12.66], "W99": [11.94, 4.49, 5.85], "W100": [10.5, 2.35, 3.34], "W101": [3.64, 1.94, 4.42], "W103": [3.14, 11.89, 3.29], "W104": [0.45, 1.86, 6.3], "W106": [7.04, 6.15, 2.13], "W107": [2.99, 9.88, 7.33], "W108": [-0.1, 7.96, 7.72], "Ag109": [8.22, 0.61, 5.83]}}, {"charge": "+2", "unpaired_electrons": 1, "carriers": "on or beside the defect", "lowest_of_the_charges_tried_at_fermi_levels": "above 1.03 eV and below 1.30 eV", "formation_energy_in_r2scan_ev": -3.16, "correction_included_in_hse06_ev": 0.52, "bonds_of_the_added_Ag": "O at 2.07, O at 2.09, O at 2.10, O at 2.17 Å", "atoms_with_most_spin": [{"atom": "Ag109", "spin": 0.59}, {"atom": "O63", "spin": 0.1, "from_the_added_atom_angstrom": 2.1, "bonds": "W at 1.76, Ag at 2.09 Å"}], "other_minima": [{"uncorrected_energy_over_this_in_hse06_ev": 0.44, "unpaired_electrons": 1, "carriers": "some trapped elsewhere in the film"}], "unpaired_electrons_tried_in_either_method": [1], "starts": {"HSE06": 2, "r²SCAN": 22}, "largest_force_ev_per_angstrom": 0.03, "relaxed_positions_of_atoms_that_moved_over_0.15_angstrom": {"O1": [1.53, 5.26, 4.67], "O5": [-0.12, 6.39, 6.7], "O9": [7.0, 10.14, 2.22], "O10": [9.94, 12.13, 12.12], "O16": [4.48, 1.32, 5.65], "O17": [1.58, 8.7, 7.74], "O18": [1.23, 0.5, 7.2], "O21": [12.21, 0.81, 12.77], "O23": [7.71, 6.15, 3.66], "O26": [11.96, 1.37, 8.27], "O29": [3.61, 9.15, 5.97], "O30": [6.59, 2.09, 0.17], "O31": [-1.26, 9.35, 7.64], "O33": [1.77, 0.31, 9.93], "O36": [5.67, 8.42, 3.95], "O37": [4.58, 11.21, 7.46], "O38": [1.8, 1.93, 5.04], "O39": [4.43, 2.09, 2.57], "O40": [9.89, 9.19, 12.48], "O43": [6.57, 0.04, 6.93], "O46": [8.25, 9.85, 4.52], "O47": [7.62, 7.7, 6.27], "O48": [11.54, 10.9, 6.29], "O49": [11.1, 1.1, 2.34], "O53": [9.89, 0.84, 10.18], "O55": [2.2, 6.14, 1.19], "O59": [10.62, 4.29, 6.31], "O60": [8.52, 12.33, 1.63], "O61": [3.78, 5.99, 6.04], "O62": [10.07, 11.64, 3.64], "O63": [8.45, 14.62, 7.37], "O65": [6.24, 7.47, 1.57], "O68": [-0.32, 11.83, 8.36], "O70": [9.48, 1.72, 4.59], "O71": [12.52, 6.74, 9.59], "O72": [7.21, 1.79, 2.53], "O73": [10.27, 7.88, 5.16], "O74": [8.07, -1.04, 4.24], "O75": [8.84, 7.13, 0.93], "O77": [9.98, 12.21, 8.13], "O79": [9.63, 1.2, 13.6], "O80": [9.3, 9.76, 7.28], "O81": [12.32, 10.34, 11.86], "W82": [10.64, 0.13, 0.58], "W83": [8.83, 8.77, 5.8], "W85": [11.0, 10.58, 7.85], "W88": [10.59, 10.5, 11.58], "W92": [9.71, 13.99, 8.43], "W94": [4.34, 12.78, 6.64], "W95": [8.31, 11.31, 3.03], "W100": [10.48, 2.41, 3.36], "W107": [3.01, 9.94, 7.32], "W108": [-0.06, 7.97, 7.66], "Ag109": [8.23, 0.51, 5.73]}}, {"charge": "+1", "unpaired_electrons": 0, "carriers": "on or beside the defect", "lowest_of_the_charges_tried_at_fermi_levels": "above 1.30 eV and below 3.37 eV", "formation_energy_in_r2scan_ev": -2.42, "correction_included_in_hse06_ev": 0.22, "bonds_of_the_added_Ag": "O at 2.25, O at 2.30, O at 2.33, O at 2.33 Å", "unpaired_electrons_tried_in_either_method": [0, 2], "starts": {"HSE06": 2, "r²SCAN": 15}, "largest_force_ev_per_angstrom": 0.013, "relaxed_positions_of_atoms_that_moved_over_0.15_angstrom": {"O1": [1.54, 5.29, 4.68], "O5": [-0.09, 6.39, 6.69], "O10": [9.96, 12.1, 12.16], "O15": [9.49, 3.44, 2.05], "O17": [1.58, 8.76, 7.72], "O18": [1.17, 0.47, 7.13], "O21": [12.17, 0.83, 12.84], "O23": [7.73, 6.07, 3.6], "O26": [11.95, 1.36, 8.27], "O29": [3.65, 9.23, 5.99], "O31": [-1.3, 9.29, 7.62], "O33": [1.55, 0.29, 9.91], "O40": [9.9, 9.16, 12.48], "O43": [6.33, 0.28, 7.1], "O44": [8.59, 3.71, -0.71], "O48": [11.44, 10.84, 6.25], "O49": [10.95, 1.08, 2.4], "O53": [9.96, 0.74, 10.31], "O60": [8.52, 12.29, 1.62], "O61": [3.82, 5.97, 6.03], "O62": [10.08, 11.6, 3.65], "O63": [8.44, 14.58, 7.58], "O69": [11.82, 3.38, 4.08], "O70": [9.35, 2.06, 4.52], "O71": [12.59, 6.73, 9.58], "O74": [8.03, -1.22, 4.19], "O75": [8.86, 7.11, 0.92], "O77": [9.95, 12.14, 8.12], "O79": [9.57, 1.17, 13.58], "O80": [9.24, 9.66, 7.29], "O81": [12.33, 10.32, 11.86], "W82": [10.61, 0.12, 0.63], "W85": [10.92, 10.53, 7.82], "W88": [10.59, 10.48, 11.58], "W92": [9.71, 13.94, 8.53], "W94": [4.22, 12.91, 6.7], "W95": [8.32, 11.22, 3.0], "W100": [10.43, 2.53, 3.29], "W107": [3.02, 10.02, 7.33], "W108": [-0.03, 7.98, 7.65], "Ag109": [8.12, 0.57, 5.68]}}, {"charge": "0", "unpaired_electrons": 1, "carriers": "some trapped elsewhere in the film", "lowest_of_the_charges_tried_at_fermi_levels": "above 3.37 eV and below 3.46 eV", "formation_energy_in_r2scan_ev": 0.22, "bonds_of_the_added_Ag": "O at 2.28, O at 2.29, O at 2.32, O at 2.33 Å", "atoms_with_most_spin": [{"atom": "W97", "spin": 0.59, "from_the_added_atom_angstrom": 9.2, "bonds": "O at 1.83, O at 1.88, O at 1.90, O at 1.93, O at 2.08, O at 2.10 Å"}, {"atom": "W91", "spin": 0.11, "from_the_added_atom_angstrom": 8.9, "bonds": "O at 1.69, O at 1.85, O at 1.86, O at 1.92, O at 1.94 Å"}], "other_minima": [{"uncorrected_energy_over_this_in_hse06_ev": 0.38, "unpaired_electrons": 1}], "unpaired_electrons_tried_in_either_method": [1], "starts": {"HSE06": 3, "r²SCAN": 20}, "largest_force_ev_per_angstrom": 0.04, "relaxed_positions_of_atoms_that_moved_over_0.15_angstrom": {"O1": [1.45, 5.3, 4.64], "O5": [-0.09, 6.37, 6.71], "O7": [2.93, 13.59, 7.88], "O10": [9.96, 12.14, 12.16], "O15": [9.48, 3.43, 2.08], "O17": [1.58, 8.78, 7.7], "O18": [1.12, 0.45, 7.15], "O19": [3.47, 3.64, 4.3], "O21": [12.19, 0.84, 12.91], "O23": [7.71, 5.99, 3.65], "O26": [11.93, 1.38, 8.28], "O29": [3.68, 9.27, 6.0], "O30": [6.55, 2.05, 0.14], "O31": [-1.3, 9.3, 7.64], "O33": [1.54, 0.31, 9.93], "O34": [12.05, 7.94, 13.14], "O35": [10.92, 7.39, 2.64], "O40": [9.8, 9.22, 12.53], "O43": [6.3, 0.34, 7.11], "O48": [11.42, 10.86, 6.29], "O49": [10.91, 1.05, 2.46], "O53": [9.92, 0.8, 10.31], "O59": [10.64, 4.25, 6.4], "O60": [8.52, 12.27, 1.62], "O63": [8.42, 14.56, 7.55], "O65": [6.25, 7.37, 1.6], "O67": [11.87, 5.89, 4.59], "O68": [-0.37, 11.75, 8.34], "O70": [9.3, 2.06, 4.56], "O71": [12.6, 6.75, 9.56], "O73": [10.31, 7.85, 5.25], "O74": [8.02, -1.27, 4.19], "O75": [8.9, 7.07, 0.87], "O77": [9.95, 12.16, 8.18], "O79": [9.57, 1.16, 13.6], "O80": [9.22, 9.68, 7.33], "O81": [12.28, 10.31, 11.86], "W82": [10.62, 0.11, 0.66], "W84": [10.17, 8.15, 1.2], "W85": [10.91, 10.53, 7.86], "W88": [10.55, 10.48, 11.61], "W90": [1.29, 12.7, 8.51], "W92": [9.7, 13.96, 8.54], "W94": [4.19, 12.95, 6.71], "W95": [8.33, 11.18, 2.99], "W100": [10.4, 2.51, 3.34], "W106": [6.53, 5.79, 2.47], "W107": [3.02, 10.05, 7.34], "W108": [-0.03, 7.99, 7.62], "Ag109": [8.13, 0.46, 5.68]}}, {"charge": "−1", "unpaired_electrons": 2, "carriers": "some trapped elsewhere in the film", "lowest_of_the_charges_tried_at_fermi_levels": "above 3.46 eV", "formation_energy_in_r2scan_ev": 2.91, "correction_included_in_hse06_ev": -0.2, "bonds_of_the_added_Ag": "O at 2.26, O at 2.29, O at 2.31, O at 2.35 Å", "atoms_with_most_spin": [{"atom": "W82", "spin": 0.58, "from_the_added_atom_angstrom": 5.6, "bonds": "O at 1.68, O at 1.95, O at 1.97, O at 2.01, O at 2.04, O at 2.23 Å"}, {"atom": "W97", "spin": 0.58, "from_the_added_atom_angstrom": 9.2, "bonds": "O at 1.82, O at 1.88, O at 1.92, O at 1.93, O at 2.08, O at 2.08 Å"}, {"atom": "W87", "spin": 0.14, "from_the_added_atom_angstrom": 5.6, "bonds": "O at 1.68, O at 1.84, O at 1.88, O at 2.05, O at 2.06, O at 2.31 Å"}, {"atom": "W91", "spin": 0.13, "from_the_added_atom_angstrom": 8.9, "bonds": "O at 1.69, O at 1.85, O at 1.86, O at 1.91, O at 1.94 Å"}], "other_minima": [{"uncorrected_energy_over_this_in_hse06_ev": 0.08, "unpaired_electrons": 2}, {"uncorrected_energy_over_this_in_hse06_ev": 0.38, "unpaired_electrons": 0}], "unpaired_electrons_tried_in_either_method": [0, 2], "starts": {"HSE06": 4, "r²SCAN": 28}, "largest_force_ev_per_angstrom": 0.019, "relaxed_positions_of_atoms_that_moved_over_0.15_angstrom": {"O4": [11.14, 12.21, 1.29], "O5": [-0.05, 6.37, 6.67], "O10": [10.03, 12.07, 12.12], "O18": [1.16, 0.49, 7.17], "O19": [3.48, 3.64, 4.39], "O21": [12.14, 0.91, 12.85], "O23": [7.7, 5.96, 3.65], "O26": [11.94, 1.37, 8.3], "O31": [-1.27, 9.29, 7.6], "O33": [1.58, 0.3, 9.94], "O34": [12.07, 7.89, 13.13], "O35": [10.92, 7.38, 2.63], "O36": [5.71, 8.31, 4.0], "O38": [1.58, 1.82, 4.88], "O40": [9.83, 9.18, 12.52], "O43": [6.32, 0.35, 7.1], "O48": [11.45, 10.86, 6.29], "O49": [10.86, 1.06, 2.45], "O53": [9.9, 0.79, 10.28], "O55": [2.37, 6.1, 1.14], "O59": [10.65, 4.28, 6.38], "O60": [8.54, 12.25, 1.58], "O62": [10.09, 11.58, 3.66], "O63": [8.45, 14.54, 7.51], "O65": [6.23, 7.37, 1.6], "O67": [11.88, 5.89, 4.57], "O70": [9.26, 2.07, 4.55], "O71": [12.64, 6.74, 9.51], "O73": [10.32, 7.83, 5.24], "O74": [8.05, -1.28, 4.16], "O75": [8.9, 7.06, 0.86], "O77": [9.97, 12.15, 8.17], "O78": [1.49, 8.6, 0.45], "O80": [9.24, 9.68, 7.31], "O81": [12.34, 10.27, 11.87], "W82": [10.61, 0.15, 0.63], "W84": [10.17, 8.13, 1.18], "W85": [10.93, 10.52, 7.85], "W88": [10.59, 10.44, 11.59], "W92": [9.71, 13.94, 8.52], "W94": [4.22, 12.96, 6.71], "W95": [8.36, 11.17, 2.95], "W100": [10.34, 2.53, 3.31], "W105": [11.66, 11.19, 2.71], "W106": [6.49, 5.78, 2.5], "W108": [0.01, 7.99, 7.57], "Ag109": [8.19, 0.39, 5.67]}}]}